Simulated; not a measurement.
{"formula": "BaZrO3", "space_group": "Pm-3m", "property": "Seebeck coefficient against doping and temperature", "of": {"carriers": "electrons"}, "method": {"name": "Boltzmann equation at a constant relaxation time, on HSE06's bands with spin–orbit coupling, as our own script fitted them to its levels and r²SCAN's", "program": "The DFT code and BoltzTraP2 26.3.1", "known_error": "In our only tests with gaps over 1 eV in r²SCAN, on three oxides and TiCoSb, whose gaps reach 2.2 eV, it fell short of all 14 measured coefficients, typically by a third."}, "notes": ["BoltzTraP2 interpolated the bands from 270 k-points that symmetry leaves distinct, and misses further points near the edges by about 1 meV.", "Each mass is that of one parabolic band with as many electrons and the same conductivity or Seebeck coefficient.", "While one sign of carrier conducts, the coefficient depends on how the relaxation time changes with energy, and not on its length. The second set of values has scattering in proportion to the density of states, which in doped crystals missed measurements by more, nearly always falling short, and sometimes had the wrong sign.", "Doping only moves the Fermi level in the static crystal's bands, which is crude at 10²¹ per cm³. Phonon drag and polarons are left out, and whether the crystal can be so doped or so heated isn't calculated.", "The remaining notes are on the crystal's structure and ground state.", "The gap in r²SCAN is typically 20 to 30% too narrow, by our tests."], "caution": "Some of these results are doubtful; see the notes after them.", "values": {"net_doping_per_cm3": [1e+18, 1e+19, 1e+20, 1e+21], "seebeck_coefficient_microvolt_per_K": {"300 K": [-516, -322, -153, -47], "600 K": [-626, -429, -240, -91], "900 K": [-688, -490, -296, -128]}, "seebeck_coefficient_with_scattering_by_density_of_states_microvolt_per_K": {"300 K": [-441, -250, -99, -24], "600 K": [-554, -357, -177, -51], "900 K": [-617, -420, -230, -80]}, "conductivity_over_relaxation_time_1e18_per_ohm_m_s": {"300 K": [0.048, 0.47, 4.7, 47], "600 K": [0.047, 0.47, 4.7, 46], "900 K": [0.047, 0.47, 4.7, 46]}, "fermi_level_above_the_conduction_band_bottom_eV": {"300 K": [-0.08, -0.02, 0.06, 0.26], "600 K": [-0.23, -0.11, 0.02, 0.25], "900 K": [-0.4, -0.23, -0.04, 0.23]}, "conductivity_mass_in_electron_masses": {"300 K": [0.59, 0.59, 0.6, 0.6], "600 K": [0.6, 0.6, 0.6, 0.61], "900 K": [0.6, 0.6, 0.6, 0.62]}, "seebeck_mass_in_electron_masses": {"300 K": [1.2, 1.2, 1.4, 1.6], "600 K": [1.4, 1.4, 1.4, 1.6], "900 K": [1.5, 1.5, 1.5, 1.6]}, "highest_power_factor_over_relaxation_time_1e10_W_per_m_K2_s": {"300 K": 12, "600 K": 39, "900 K": 75}, "doping_at_that_power_factor_per_cm3": {"300 K": 3e+20, "600 K": 7e+20, "900 K": 1e+21}, "seebeck_coefficient_at_that_power_factor_microvolt_per_K": {"300 K": -100, "600 K": -110, "900 K": -128}, "gap_of_these_bands_eV": 4.66}, "structure": {"cell": {"a": 4.205}, "sites": [["Ba", "1a", 0, 0, 0], ["Zr", "1b", 0.5, 0.5, 0.5], ["O", "3c", 0, 0.5, 0.5]], "relaxed_in": "r²SCAN", "starting_structure": "a calculated one from the Open Quantum Materials Database"}, "ground_state": {"method": "r²SCAN", "program": "dft", "energy_above_hull_meV_per_atom": 0, "magnetic_order": "none"}, "notes_on_the_results": {"notes": ["The bands are r²SCAN's, corrected by a fit to HSE06's own levels at 66 k-points. Near the edges the fit misses a point that is left out of it by about 2 meV, on average.", "The bands have a gap of 4.66 eV, against a gap of 3.70 eV in r²SCAN with spin–orbit coupling.", "Within 0.3 eV of their bottom, the conduction bands have minima at Γ (one valley, shared by 2 bands) and at Γ (one valley, 0.08 eV higher).", "The highest power factor is sought among the dopings of 10¹⁷ to 10²¹ per cm³ that give the coefficient the carriers' own sign, and leave the Fermi level within 0.5 eV of the gap. At 900 K it is still rising at one of those limits.", "The remaining notes are on the crystal's structure and ground state.", "The crystal's relaxation began in space group P4mm with 5 atoms in the primitive cell, and ended within 0.03 Å of the higher symmetry of space group Pm-3m."]}, "run_times": {"this_property": ["r²SCAN+SOC single point with band energies, 4 runs (5 atoms, 128 k-points): from 8 s (bands at 3 k-points) to 19 s (bands at 60 k-points) on 4 vCPUs (AMD EPYC), summing to 57 s.", "r²SCAN+SOC single point with band energies (5 atoms, 128 k-points, bands at 189 k-points): 19 s on 16 vCPUs (AMD EPYC).", "Gaussian-process model of a hybrid's correction to the bands, 3 runs: 2 s each on 4 vCPUs (AMD EPYC), summing to 6 s.", "HSE06+SOC single point with band energies, 2 runs (5 atoms, 5×5×5 k-mesh, light settings): 44 s (bands at 20 k-points) and 53 s (bands at 28 k-points) on 16 vCPUs (AMD EPYC).", "BoltzTraP2, band interpolation and Boltzmann transport (5 atoms, 9 bands, 270 irreducible k-points): 9 s on 4 vCPUs (AMD EPYC).", "BoltzTraP2, band interpolation and search for valleys (5 atoms, 9 bands, 270 irreducible k-points): 5 s on 4 vCPUs (AMD EPYC).", "Together these used 36 vCPU-minutes."]}}